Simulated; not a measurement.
{"formula": "Rb2CeAg2Se4", "space_group": "C2/m", "property": "effective masses", "method": {"name": "r²SCAN+rVV10 without spin–orbit coupling or phonons, as the bare bands' conductivity masses, averaged over each edge's carriers at 300 K", "program": "The DFT code and BoltzTraP2 26.3.1"}, "notes": ["A carrier's mass is the harmonic mean over directions.", "The distance to the next band is the least at one k-point, among the states within 0.1 eV of the edge.", "Values are capped at 50 mₑ. A heavier mass is only rough, and the interpolation's noise can make it far too light.", "Coordinates of k are in the reciprocal axes of the conventional cell.", "The remaining notes are on the crystal's structure and ground state.", "r²SCAN leaves the 4f electron of trivalent Ce at the Fermi level, which can make an insulator a metal. A partly filled 4f shell has several states in r²SCAN, and a calculation can end in one that is up to 0.1 eV per atom above the lowest.", "r²SCAN+rVV10 puts Cu's and Ag's filled d levels too high, so such a compound's gap is typically 0.6 to 1.1 eV too narrow, and can close."], "caution": "Some of these results are doubtful; see the notes after them.", "values": {"electron_mass_mₑ": 26, "electron_masses_by_direction_mₑ": {"along b": 8.9, "at 6° from c": "over 50", "at 6° from the normal to the bc plane": "over 50"}, "electron_density_of_states_mass_mₑ": 27, "effective_density_of_conduction_states_at_300_K_per_cm3": 3.5e+21, "conduction_bottom_at": "zone-boundary point k = (0.5, 0.5, −0.5)", "distance_to_the_next_conduction_band_eV": 0.01, "hole_mass_mₑ": 1.3, "hole_masses_by_direction_mₑ": {"along b": 0.47, "along a": 6.5, "normal to the ab plane": "over 50"}, "hole_density_of_states_mass_mₑ": 3.2, "effective_density_of_valence_states_at_300_K_per_cm3": 1.4e+20, "valence_top_at": "Γ", "distance_to_the_next_valence_band_eV": 0.37}, "structure": {"cell": {"a": 15.452, "b": 4.273, "c": 8.092, "beta": 109.59}, "sites": [["Rb", "4i", 0.1346, 0, 0.57], ["Ag", "4i", 0.3183, 0, 0.0155], ["Ce", "2a", 0, 0, 0], ["Se", "4i", 0.1936, 0, 0.1926], ["Se", "4i", 0.4885, 0, 0.2352]], "relaxed_in": "r²SCAN+rVV10", "starting_structure": "a calculated one from the Alexandria database"}, "ground_state": {"method": "r²SCAN+rVV10", "program": "dft", "energy_above_hull_meV_per_atom": 0, "magnetic_order": "none"}, "notes_on_the_results": {"notes": ["Electrons, whose edge lies at the zone-boundary point k = (0.5, 0.5, −0.5): 8.86 mₑ along b, 550 at 6° from c and 2700 at 6° from the normal to the bc plane, with a harmonic mean of 26.1. Their density-of-states mass, with all bands and valleys, is 26.7 mₑ. At the edge's own wavevector, the next band lies 0.03 eV higher. Among the states within 0.1 eV of the edge, that vertical distance falls to about 0.01 eV.", "Holes, whose edge lies at Γ: 0.47 mₑ along b, 6.55 along a and 57 normal to the ab plane, with a harmonic mean of 1.30. Their density-of-states mass, with all bands and valleys, is 3.20 mₑ. At the edge's own wavevector, the next band lies 0.51 eV lower. Among the states within 0.1 eV of the edge, that vertical distance falls to about 0.37 eV.", "The gap of these bands, 0.40 eV, is well under HSE06's with spin–orbit coupling, 1.03, so their edges may be other states than the real ones, or have other shapes.", "The conduction band may be cerium's 4f, which r²SCAN misplaces.", "The remaining notes are on the crystal's structure and ground state.", "Its Ce comes out tetravalent, with no moment, which is doubtful in a compound without N, O, F or Cl: in our tests Ce was trivalent in all 30 such compounds that had a gap and a measured structure, though most of their formulas ask for that. So the real crystal, if it exists, may have moments on Ce, and then a narrower gap or none, whatever the method's usual error."], "on_the_method": {"known_error": "We have no test on bands as narrow as its electrons', whose masses depend strongly on the functional, and whose real carriers often hop as small polarons."}}, "run_times": {"this_property": ["r²SCAN+rVV10 single point with band energies, 5 runs (9 atoms, 96 k-points): from 6 s (bands at 58 k-points) to 37 s (bands at 320 k-points) on 16 vCPUs, summing to 76 s.", "r²SCAN+rVV10 single point with band energies (9 atoms, 96 k-points, bands at 1 k-point): 22 s on 4 vCPUs (Intel Xeon).", "BoltzTraP2, band interpolation and Boltzmann transport (9 atoms, 9 bands, 574 irreducible k-points): 11 s on 4 vCPUs (AMD EPYC).", "Together these used 22 vCPU-minutes."]}}